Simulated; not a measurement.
{"material": "ZrO2 with Sr on 6.25% of the cation sites and compensating vacancies on 3.12% of the O sites, with the dopants in quasi-random arrangement 2, stress-free", "series": ["ZrO2 with 2 Sr on cation sites and 2 anion vacancies, in a cell of 32 formula units, stress-free: the dopants' arrangement changes"], "method": "Plane-wave PAW DFT in our DFT code, with static nuclei, in a neutral periodic cell of 32 formula units, Zr30Sr2O62. Structures were searched with the learned potential PET-MAD, which also proposed the steps, and relaxed on r²SCAN+rVV10's forces at the k-point (¼, ¼, ¼). Values in r²SCAN, PBEsol and LDA are each relaxed again in that functional, on its own lattice, and HSE06's are single points on the r²SCAN+rVV10 structures. Energies, gaps and charges are taken on four k-points that include Γ, after a search for lower electronic states, which also tries spin in the main method, and in the others if the gap is narrow. A gap is between the last filled and the first empty level there, a defect's included. The smooth cutoff is centred at 570 eV, or 510 eV in HSE06. The cell's edges are free and its angles held. The polar phase's long axis is a, its polar and spacer layers alternate along b, and its polar axis is c. Space groups are those of the pure oxides. The starting state was tested for a plateau by relaxing its atoms further, towards 0.001 eV/Å, and then its cell if they moved, and any fall of over 0.5 meV per formula unit was kept. The reversed states and any minimum on a route weren't tested so. The cations are in one fixed quasi-random arrangement. Coordinations are Hoppe's effective ones, with their weighted bond lengths. The dopants' and vacancies' sites aren't searched again in the reversed state, so it can differ in energy. Uniform reversal is a climbing elastic band on which the rows of anions along c are held in step, as is the ions' net shift along a and b. The atoms are otherwise free. A barrier is its top over the starting state. That top wasn't tested for a second unstable direction, so a lower way may lie beside it. The polarisation is half the charge that a reversal moves along c, by Berry phases. Those phases, and the images' and the reversed state's energies, are at (¼, ¼, ¼). The steepest slope is the field along c at which the band's own path would run downhill throughout. Nothing is relaxed in a field, so it only estimates the intrinsic coercive field. Real films switch by nuclei and moving walls, at lower fields. The free path holds no atoms, and its barrier depends on the cell's size. It was searched with PET-MAD, on which its way between the saddles rests. The other methods have only the saddle that is highest in the main one.", "known_errors": ["The checks against measurements give mean differences, for r²SCAN+rVV10 unless another method is named. Our marks were set beforehand. A value's is in brackets, and changes between compositions or stresses have to be within 50% of their size, with 80% going the right way.", "The polarisation by the tetragonal route, against spontaneous ones inferred from Y-doped HfO2 films: 12% off on 3 values (mark 20%). This met our marks.", "That polarisation, against √3 times the remanent one of (111) HfO2 films with Ce, Y or Zr: 2.1 times as large on 5 values (mark 20%); the changes are 46% off; 2 of 2 go the right way. This missed our marks. A remanent value counts only the part of a film that is polar and switches.", "The steepest slope of a uniform reversal's energy against its polarisation, on the route where it's least, against the coercive fields along c of (111) HfO2 films with Ce, Y or Zr: 7.7 times as large on 5 values (mark 50%). This missed our marks. Films switch by nuclei and moving walls.", "Barriers have no measured values. Other dopants weren't checked, nor the effects of vacancies or strain.", "VASP's r²SCAN+rVV10 differs by 4% on 22 barriers (of 74 meV per formula unit on average).", "In undoped crystals, on 24 barriers (of 106 meV per formula unit on average), the differences from the RPA are 5% for r²SCAN+rVV10, 7% for r²SCAN, 5% for PBEsol, 9% for LDA and 12% for HSE06.", "The free path is searched twice, the second time harder, and the lower sound one is kept. ", "Our DFT code warns that the Berry phases' mesh is coarse, but 2×2×4 k-points changed 15 polarisations by 0.3% at most.", "Another quasi-random arrangement of the dopants changed 48 uniform barriers by 11% on average, and 37 meV per formula unit at most."], "doubts": ["Some of these results are doubtful; see the notes after them."], "starting_state": {"r²SCAN+rVV10": {"a_b_c_A": [5.266, 5.115, 5.141], "volume_per_cation_site_A3": 34.61, "by_element": {"Sr": {"coordination": 6.5, "bond_A": 2.468, "bader_charge_e": 1.6}, "Zr": {"coordination": 6.4, "bond_A": 2.136, "bader_charge_e": 2.68}, "O": {"coordination": 3.3, "bond_A": 2.142, "bader_charge_e": -1.35}}, "mean_anion_shifts_from_fluorite_A": {"tetragonal_along_a": 0.332, "polar_along_c": 0.206, "antipolar_along_c": 0.207}}, "gap_eV": {"r²SCAN+rVV10": 4.1, "HSE06": 5.22}}, "uniform_reversal": {"by the tetragonal structure": {"motion": "The threefold oxygens go back through their fluorite sites, and the same layers end polar.", "barrier_meV_per_formula_unit": {"r²SCAN+rVV10": 5.9, "r²SCAN": 9.5, "PBEsol": 4.9, "HSE06": 7.6}, "polarisation_uC_per_cm2": {"r²SCAN+rVV10": 37.5, "r²SCAN": 36.6, "PBEsol": 38.1}, "steepest_slope_as_a_field_there_and_back_MV_per_cm": {"r²SCAN+rVV10": [7.9, 7.2], "r²SCAN": [7.7, 6.9], "PBEsol": [7.4, 6.9]}, "reversed_state's_energy_meV_per_formula_unit": {"r²SCAN+rVV10": 1.5, "r²SCAN": 2.5, "PBEsol": 0.6}, "r²SCAN+rVV10": {"tetragonal_minimum": "yes", "note": "A structure on the way lies below both polar states, so they're only metastable against it.", "anions'_mean_travel_against_the_cations_A": 0.413, "effective_charge_of_an_anion_over_that_travel_e": -2.02, "images": {"charge_switched_uC_per_cm2": [0.0, 5.1, 11.4, 18.3, 25.1, 32.0, 38.5, 44.4, 51.5, 58.3, 65.0, 69.8, 75.0], "energy_meV_per_formula_unit": [0.0, 1.5, 2.7, -0.2, -6.6, -16.8, -22.6, -17.1, -5.0, 3.5, 6.0, 4.2, 1.5], "largest_force_left_eV_per_A": 0.05}}, "top": {"r²SCAN+rVV10": {"a_b_c_A": [5.237, 5.133, 5.131], "volume_per_cation_site_A3": 34.48, "by_element": {"Sr": {"coordination": 6.4, "bond_A": 2.455, "bader_charge_e": 1.6}, "Zr": {"coordination": 6.4, "bond_A": 2.138, "bader_charge_e": 2.69}, "O": {"coordination": 3.2, "bond_A": 2.143, "bader_charge_e": -1.35}}, "mean_anion_shifts_from_fluorite_A": {"tetragonal_along_a": 0.294, "polar_along_c": -0.146, "antipolar_along_c": -0.131}}, "gap_eV": {"r²SCAN+rVV10": 4.36, "HSE06": 5.49}}}, "with the layers changing roles": {"motion": "The spacer layers turn polar as the polar ones turn into spacers. Halfway is the Pbcn structure, or the tetragonal one where the antipolar shift vanishes.", "barrier_meV_per_formula_unit": {"r²SCAN+rVV10": 4.2, "r²SCAN": 5.3, "PBEsol": 4.2, "HSE06": 5.8}, "polarisation_uC_per_cm2": {"r²SCAN+rVV10": 38.7, "r²SCAN": 37.7, "PBEsol": 37.7}, "steepest_slope_as_a_field_there_and_back_MV_per_cm": {"r²SCAN+rVV10": [4.7, 4.6], "r²SCAN": [3.2, 3.4], "PBEsol": [4.4, 4.6]}, "reversed_state's_energy_meV_per_formula_unit": {"r²SCAN+rVV10": -0.1, "r²SCAN": 1.7, "PBEsol": 0.1}, "antipolar_shift_near_halfway_A": {"r²SCAN+rVV10": 0.03, "r²SCAN": 0.03, "PBEsol": 0.03}, "r²SCAN+rVV10": {"note": "A structure on the way lies below both polar states, so they're only metastable against it.", "anions'_mean_travel_against_the_cations_A": 0.43, "effective_charge_of_an_anion_over_that_travel_e": -2.01, "images": {"charge_switched_uC_per_cm2": [0.0, 3.3, 7.6, 13.0, 21.4, 28.2, 34.1, 40.4, 44.7, 52.2, 59.0, 65.4, 77.3], "energy_meV_per_formula_unit": [0.0, 0.8, 2.9, 4.2, 1.9, -2.5, -8.3, -12.1, -12.2, -6.6, -0.2, 2.6, -0.1], "largest_force_left_eV_per_A": 0.05}}, "top": {"r²SCAN+rVV10": {"a_b_c_A": [5.249, 5.123, 5.132], "volume_per_cation_site_A3": 34.5, "by_element": {"Sr": {"coordination": 7.1, "bond_A": 2.483, "bader_charge_e": 1.6}, "Zr": {"coordination": 6.4, "bond_A": 2.137, "bader_charge_e": 2.69}, "O": {"coordination": 3.2, "bond_A": 2.142, "bader_charge_e": -1.35}}, "mean_anion_shifts_from_fluorite_A": {"tetragonal_along_a": 0.303, "polar_along_c": 0.13, "antipolar_along_c": 0.131}}, "gap_eV": {"r²SCAN+rVV10": 4.21, "HSE06": 5.32}}}, "across the cation planes": {"motion": "The threefold oxygens go on through a plane of cations, by the Pbcm structure. That moves charge the opposite way to the other two routes.", "barrier_meV_per_formula_unit": {"r²SCAN+rVV10": 163.2, "r²SCAN": 175.1, "PBEsol": 161.6, "HSE06": 193.4}, "polarisation_uC_per_cm2": {"r²SCAN+rVV10": 73.1, "r²SCAN": 73.8, "PBEsol": 73.0}, "reversed_state's_energy_meV_per_formula_unit": {"r²SCAN+rVV10": 53.0, "r²SCAN": 52.6, "PBEsol": 46.4}, "no_field": "In r²SCAN+rVV10, r²SCAN and PBEsol the band takes another way, or is too irregular for one.", "r²SCAN+rVV10": {"anions'_mean_travel_against_the_cations_A": 0.817, "effective_charge_of_an_anion_over_that_travel_e": -2.0, "images": {"charge_switched_uC_per_cm2": [0.0, 5.0, 11.7, 20.3, 31.8, 46.9, 65.8, 86.7, 100.1, 114.2, 127.4, 139.3, 146.7, 148.8, 146.2], "energy_meV_per_formula_unit": [0.0, 3.5, 16.0, 39.4, 68.9, 104.5, 144.5, 163.0, 155.7, 134.8, 108.1, 89.9, 89.2, 94.1, 53.0], "largest_force_left_eV_per_A": 0.05}}, "top": {"r²SCAN+rVV10": {"a_b_c_A": [5.317, 5.05, 5.04], "volume_per_cation_site_A3": 33.83, "by_element": {"Sr": {"coordination": 6.4, "bond_A": 2.43, "bader_charge_e": 1.58}, "Zr": {"coordination": 6.1, "bond_A": 2.127, "bader_charge_e": 2.67}, "O": {"coordination": 3.1, "bond_A": 2.122, "bader_charge_e": -1.34}}, "mean_anion_shifts_from_fluorite_A": {"tetragonal_along_a": 0.345, "polar_along_c": 0.675, "antipolar_along_c": 0.683}}, "gap_eV": {"r²SCAN+rVV10": 3.58, "HSE06": 4.68}}}}, "easiest_uniform_route": {"r²SCAN+rVV10": "with the layers changing roles or by the tetragonal structure (within 2 meV)", "r²SCAN": "with the layers changing roles", "PBEsol": "with the layers changing roles or by the tetragonal structure (within 2 meV)", "HSE06": "with the layers changing roles or by the tetragonal structure (within 2 meV)"}, "lowest_free_path_found": {"search": "PET-MAD relaxed 14 paths, towards 3 reversed states. The one that was kept, by its r²SCAN+rVV10 top, began as the route by the tetragonal structure, taken as a moving front. It has 2 high summits in PET-MAD, of which r²SCAN+rVV10 refined 2.", "barrier_meV_per_formula_unit": {"r²SCAN+rVV10": 2.0, "r²SCAN": 3.1, "PBEsol": 1.8, "HSE06": 3.3}, "note": "Its rows of oxygen are in step at its top, as at a saddle of uniform reversal, though a single atom can lead the motion there. That top is lower than the bands above found.", "PET-MAD": {"deepest_well_on_the_way_under_both_polar_states_meV_per_formula_unit": 13}, "r²SCAN+rVV10": {"barrier_eV_per_cell": 0.06, "rows_of_oxygen_at_the_top": {"under a fifth of the way": 7, "on their way": 1, "over four fifths of the way": 0}}, "top": {"r²SCAN+rVV10": {"a_b_c_A": [5.249, 5.123, 5.134], "volume_per_cation_site_A3": 34.51, "by_element": {"Sr": {"coordination": 7.1, "bond_A": 2.483, "bader_charge_e": 1.6}, "Zr": {"coordination": 6.4, "bond_A": 2.137, "bader_charge_e": 2.68}, "O": {"coordination": 3.3, "bond_A": 2.143, "bader_charge_e": -1.35}}, "mean_anion_shifts_from_fluorite_A": {"tetragonal_along_a": 0.305, "polar_along_c": 0.144, "antipolar_along_c": 0.139}}, "gap_eV": {"r²SCAN+rVV10": 4.2, "HSE06": 5.31}}}, "changes": {"from": "ZrO2 with Sr on 6.25% of the cation sites and compensating vacancies on 3.12% of the O sites, stress-free", "the barrier to uniform reversal across the cation planes, in meV per formula unit": {"r²SCAN+rVV10": 45.3, "r²SCAN": 48.2, "PBEsol": 41.4, "HSE06": 50.5, "methods_agree_on_the_sign": "yes among these, but the polar phase isn't kept in LDA"}, "the barrier on the lowest free path found, in meV per formula unit": {"r²SCAN+rVV10": -19.9, "r²SCAN": -24.1, "PBEsol": -22.6, "HSE06": -29.8, "methods_agree_on_the_sign": "yes among these, but the polar phase isn't kept in LDA", "note": "The two paths lead to different reversed states, by different routes, which the methods can rank differently. The two paths differ in kind, as only one has its rows in step at its top."}, "the polarisation that reverses across the cation planes, in μC/cm²": {"r²SCAN+rVV10": 10.8, "r²SCAN": 10.3, "PBEsol": 10.5, "methods_agree_on_the_sign": "yes among these, but the polar phase isn't kept in LDA"}}, "r²SCAN+rVV10_structure_at_the_top_with_the_layers_changing_roles": {"cell_A": [[10.497, 0.0, 0.0], [0.0, 10.246, 0.0], [0.0, 0.0, 10.263]], "fractional_positions": {"Sr": "0.0022 0.0085 0.0186; 0.0063 0.2501 0.2455", "Zr": "0.0101 0.0065 0.5086; 0.9856 0.2386 0.7497; 0.9923 0.5041 0.0086; 0.0059 0.5030 0.4994; 0.9921 0.7449 0.2566; 0.9847 0.7404 0.7569; 0.2483 0.9870 0.2795; 0.2338 0.0087 0.7572; 0.2737 0.2350 0.0210; 0.2534 0.2434 0.5007; 0.2452 0.5085 0.2466; 0.2412 0.5120 0.7435; 0.2618 0.7527 0.0114; 0.2607 0.7393 0.5052; 0.5124 0.9973 0.0005; 0.5080 0.0120 0.5032; 0.5001 0.2648 0.2704; 0.4833 0.2482 0.7549; 0.5066 0.5031 0.0002; 0.5099 0.5099 0.4974; 0.4967 0.7517 0.2509; 0.4836 0.7470 0.7525; 0.7546 0.9866 0.2761; 0.7340 0.0112 0.7506; 0.7592 0.2614 0.9912; 0.7620 0.2439 0.4962; 0.7456 0.5034 0.2477; 0.7319 0.5041 0.7458; 0.7614 0.7476 0.0017; 0.7610 0.7410 0.5057", "O": "0.1836 0.1177 0.1444; 0.1239 0.1203 0.3941; 0.1330 0.1347 0.6328; 0.1259 0.1725 0.8793; 0.1302 0.3800 0.0740; 0.1568 0.3859 0.3828; 0.0787 0.3934 0.6519; 0.1394 0.6303 0.1294; 0.1104 0.6316 0.3812; 0.1389 0.6387 0.6281; 0.0979 0.5969 0.8683; 0.1060 0.8785 0.1849; 0.1594 0.8854 0.4326; 0.0656 0.9021 0.6776; 0.1749 0.8856 0.9065; 0.4451 0.1389 0.1237; 0.3689 0.1223 0.3805; 0.3839 0.1136 0.6312; 0.3628 0.1011 0.8855; 0.3547 0.3668 0.1658; 0.4050 0.3622 0.4185; 0.3184 0.3477 0.6657; 0.3947 0.3631 0.9038; 0.3966 0.6211 0.1296; 0.3611 0.6168 0.3757; 0.3857 0.6081 0.6287; 0.3464 0.6153 0.8801; 0.3515 0.8688 0.1505; 0.4051 0.8655 0.4004; 0.3219 0.8497 0.6646; 0.4256 0.8444 0.9151; 0.7777 0.1244 0.1327; 0.6167 0.1285 0.3720; 0.6330 0.1407 0.6272; 0.6054 0.1394 0.8873; 0.6048 0.3741 0.1352; 0.6479 0.3832 0.3875; 0.5696 0.3960 0.6497; 0.6470 0.3907 0.8889; 0.6427 0.6292 0.1277; 0.6108 0.6342 0.3751; 0.6338 0.6377 0.6255; 0.5976 0.6347 0.8774; 0.5963 0.8996 0.1632; 0.6537 0.8853 0.4211; 0.5677 0.9041 0.6681; 0.6742 0.8996 0.9109; 0.8669 0.1102 0.3868; 0.8818 0.1101 0.6281; 0.8524 0.1239 0.8705; 0.8522 0.3854 0.1294; 0.8945 0.3704 0.4106; 0.8200 0.3497 0.6581; 0.9171 0.3572 0.8965; 0.8918 0.6236 0.1322; 0.8575 0.6165 0.3782; 0.8870 0.6093 0.6277; 0.8408 0.6012 0.8821; 0.8447 0.8585 0.1590; 0.9048 0.8617 0.4065; 0.8196 0.8479 0.6672; 0.9213 0.8245 0.9161"}}, "notes_on_the_results": {"doubts": ["The cell that is listed as the polar phase is strongly distorted, and lies 31% of the way to the tetragonal phase. The other energies count from it.", "In LDA, the polar phase relaxed to a structure nearer to the tetragonal phase. It ended 0.21 Å rms from the pure tetragonal phase, with 2 atoms over 0.7 Å from its sites, and 11% of the way to the polar phase.", "In r²SCAN+rVV10 the band by the tetragonal structure passes through a structure 23 meV per formula unit below both polar states. The barrier that is given counts from the start, and the climb out of that structure is larger.", "The free path reaches the same state as the route by the tetragonal structure over a lower top whose rows are also in step, so that band's barrier may be only an upper bound. The rest of the free path needn't be uniform, though.", "On the route with the layers changing roles, in r²SCAN+rVV10, r²SCAN and PBEsol, an atom ends on another site than its own, as when it fills a vacancy. That hop is part of the route's energies and of the charge that it moves.", "In r²SCAN+rVV10 the band with the layers changing roles passes through a structure 12 meV per formula unit below both polar states. The barrier that is given counts from the start, and the climb out of that structure is larger.", "In PET-MAD the free path passes through a structure 13 meV per formula unit below both polar states. The barrier that is given counts from the start, and the climb out of that structure is larger."]}, "run_times": ["tighter r²SCAN+rVV10 relaxations of the phases in our DFT code, 4 runs (94 atoms): 64 to 86 s each on 8 vCPUs (AMD EPYC, Intel Xeon).", "one route's r²SCAN+rVV10 relaxations and elastic bands in our DFT code, with starts and steps from PET-MAD, 3 runs (94 atoms): 995 to 1,488 s each on 8 vCPUs (AMD EPYC, Intel Xeon).", "a search for paths with PET-MAD, and its r²SCAN+rVV10 saddles in our DFT code, 2 runs (94 atoms): 708 to 1,110 s each on 16 vCPUs (AMD EPYC).", "r²SCAN+rVV10 single points in our DFT code, with a search for lower electronic states and Bader charges (94 atoms): 1,482 s on 8 vCPUs (Intel Xeon).", "the phases, bands and saddle relaxed again in r²SCAN, in our DFT code, with steps from PET-MAD (94 atoms): 1,312 s on 8 vCPUs (AMD EPYC).", "tighter r²SCAN relaxations of the phases in our DFT code (94 atoms): 329 s on 8 vCPUs (AMD EPYC).", "r²SCAN single points in our DFT code, with a search for lower electronic states (94 atoms): 1,439 s on 8 vCPUs (Intel Xeon).", "the phases, bands and saddle relaxed again in PBEsol, in our DFT code, with steps from PET-MAD (94 atoms): 1,725 s on 8 vCPUs (AMD EPYC).", "tighter PBEsol relaxations of the phases in our DFT code (94 atoms): 331 s on 8 vCPUs (Intel Xeon).", "PBEsol single points in our DFT code, with a search for lower electronic states (94 atoms): 165 s on 8 vCPUs (AMD EPYC).", "the phases, bands and saddle relaxed again in LDA, in our DFT code, with steps from PET-MAD (94 atoms): 214 s on 8 vCPUs (Intel Xeon).", "tighter LDA relaxations of the phases in our DFT code (94 atoms): 163 s on 8 vCPUs (Intel Xeon).", "LDA single points in our DFT code, with a search for lower electronic states (94 atoms): 83 s on 8 vCPUs (Intel Xeon).", "HSE06 single points in our DFT code, with a search for lower electronic states (94 atoms): 2,102 s on 16 vCPUs (Intel Xeon).", "r²SCAN+rVV10 single points in our DFT code, with a search for lower electronic states and Berry phases (94 atoms): 2,824 s on 8 vCPUs (Intel Xeon).", "r²SCAN single points in our DFT code, with a search for lower electronic states and Berry phases (94 atoms): 1,833 s on 8 vCPUs (Intel Xeon).", "PBEsol single points in our DFT code, with a search for lower electronic states and Berry phases (94 atoms): 537 s on 8 vCPUs (Intel Xeon)."]}